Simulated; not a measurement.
{"formula": "C13H10Br2N2O", "space_group": "C2/c", "property": "effective masses", "method": {"name": "r²SCAN+rVV10 without spin–orbit coupling or phonons, as the bare bands' conductivity masses, averaged over each edge's carriers at 300 K", "program": "The DFT code and BoltzTraP2 26.3.1"}, "notes": ["A carrier's mass is the harmonic mean over directions.", "The distance to the next band is the least at one k-point, among the states within 0.1 eV of the edge.", "Coordinates of k are in the reciprocal axes of the conventional cell.", "The remaining notes are on the crystal's structure and ground state.", "In a crystal of molecules, the gap in r²SCAN+rVV10 was typically 35 to 45% narrower than by G₀W₀ in our tests."], "caution": "Some of these results are doubtful; see the notes after them.", "values": {"electron_mass_mₑ": 2.3, "electron_masses_by_direction_mₑ": {"at 23° from the normal to the ab plane": 1.4, "along b": 2.8, "at 5° from [10−1]": 4.3}, "electron_density_of_states_mass_mₑ": 2.2, "effective_density_of_conduction_states_at_300_K_per_cm3": 8.1e+19, "conduction_bottom_at": "Γ", "distance_to_the_next_conduction_band_eV": 0.15, "hole_mass_mₑ": 8.1, "hole_masses_by_direction_mₑ": {"at 21° from [101]": 5.5, "along b": 6.2, "at 32° from [10−1]": 41}, "hole_density_of_states_mass_mₑ": 12, "effective_density_of_valence_states_at_300_K_per_cm3": 1e+21, "valence_top_at": "near k = (0.42, 0.5, −0.31)", "distance_to_the_next_valence_band_eV": 0.0}, "structure": {"cell": {"a": 27.844, "b": 4.593, "c": 9.556, "beta": 93.68}, "sites": [["C", "4e", 0, 0.1422, 0.25], ["C", "8f", 0.0679, 0.3248, 0.4972], ["C", "8f", 0.0742, 0.1042, 0.3998], ["C", "8f", 0.1073, 0.4401, 0.5747], ["C", "8f", 0.1203, -0.0045, 0.3834], ["C", "8f", 0.1529, 0.3294, 0.556], ["C", "8f", 0.1598, 0.1065, 0.4617], ["H", "8f", 0.0353, 0.2367, 0.8011], ["H", "8f", 0.0323, 0.4034, 0.5152], ["H", "8f", 0.1024, 0.3877, 0.15], ["H", "8f", 0.1253, 0.1775, 0.8088], ["H", "8f", 0.1954, 0.0211, 0.4483], ["O", "4e", 0, 0.4122, 0.25], ["N", "8f", 0.0349, 0.0188, 0.8209], ["Br", "8f", 0.2066, 0.4834, 0.6645]], "relaxed_in": "r²SCAN+rVV10", "starting_structure": "a measured one from the Crystallography Open Database"}, "ground_state": {"method": "r²SCAN+rVV10", "program": "dft", "energy_above_hull_meV_per_atom": 281, "magnetic_order": "none"}, "notes_on_the_results": {"notes": ["The remaining notes are on the crystal's structure and ground state.", "Its volume ends 6% smaller than in the measured structure from which it began. The calculation leaves out thermal and zero-point expansion."], "on_the_method": {"known_error": "We have no test on crystals of molecules or on bands as narrow as its holes', whose masses depend strongly on the functional, and whose real carriers often hop as small polarons."}}, "run_times": {"this_property": ["r²SCAN+rVV10 single point with band energies, 6 runs (56 atoms, 25 k-points): from 8 s (bands at 36 k-points) to 2.3 min (bands at 320 k-points) on 16 vCPUs, summing to 5.5 min.", "BoltzTraP2, band interpolation and Boltzmann transport (56 atoms, 9 bands, 521 irreducible k-points): 6 s on 4 vCPUs (AMD EPYC).", "Together these used 88 vCPU-minutes."]}}